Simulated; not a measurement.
{"formula": "C5H9DyN2O8", "space_group": "C222_1", "property": "piezoelectric response", "method": {"name": "r²SCAN+rVV10, from the Berry phases and stresses of strained cells, the Born charges and the vibrations at Γ, at 0 K, with the response to a field in r²SCAN", "program": "our DFT code", "known_error": "In our tests of r²SCAN on three crystals like wurtzite, d₃₃ was 2 to 20% from the measured one, and a soft crystal's coefficients, or those whose electrons' and atoms' parts largely cancel, can be much further off; none of those tests used our PAW files with 4f in the core."}, "notes": ["The coefficients are the independent ones of one domain, in Voigt's notation, with x along a and y in the plane of a and b. e is for a held strain, and d for a free crystal. Both change sign in the inverted crystal.", "The remaining notes are on the crystal's structure and ground state.", "Dy is calculated as trivalent, with its 4f electrons held in the core, so their moment and levels are left out. Its PAW file is pslibrary's, regenerated with an added f projector that was set by agreement with VASP.", "The gap in r²SCAN+rVV10 is usually too narrow, but the 4f levels that are left out, above all Pr's and Tb's, can really lie inside a wide gap, and make the real one narrower still."], "caution": "Some of these results are doubtful; see the notes after them.", "values": {"largest_longitudinal_e_C_per_m2": null, "largest_longitudinal_d_pC_per_N": null, "largest_shear_d_pC_per_N": null, "size_of_hydrostatic_d_pC_per_N": null, "largest_longitudinal_g_mV_m_per_N": null, "largest_thickness_coupling_k2_percent": null, "largest_shear_thickness_coupling_k2_percent": null, "largest_clamped_film_e31f_C_per_m2": null, "largest_harvesting_figure_GPa": null, "e_C_per_m2": null, "d_pC_per_N": null}, "structure": {"cell": {"a": 6.61, "b": 18.393, "c": 8.362}, "sites": [["N", "8c", 0.1403, 0.0603, 0.3335], ["H", "4a", 0.2559, 0, 0], ["H", "4b", 0, 0.1525, 0.25], ["H", "4b", 0, 0.813, 0.25], ["H", "8c", 0.1588, 0.0052, 0.3276], ["H", "8c", 0.1953, 0.2099, 0.0505], ["H", "8c", 0.2373, 0.0911, 0.3999], ["Dy", "4b", 0, 0.3568, 0.25], ["C", "4a", 0.4229, 0, 0], ["C", "4b", 0, 0.0933, 0.25], ["C", "4b", 0, 0.8728, 0.25], ["C", "8c", 0.2295, 0.2564, 0.9712], ["O", "8c", 0.0137, 0.4494, 0.0699], ["O", "8c", 0.1654, 0.0953, 0.7738], ["O", "8c", 0.1745, 0.3183, 0.0166], ["O", "8c", 0.1789, 0.256, 0.3426]], "relaxed_in": "r²SCAN+rVV10", "starting_structure": "a measured one from the Crystallography Open Database"}, "ground_state": {"method": "r²SCAN+rVV10", "program": "our DFT code", "energy_above_hull_meV_per_atom": 125, "magnetic_order_without_4f_moments": "none"}, "notes_on_the_results": {"notes": ["No reliable coefficients were found. With the atoms free, the lowest eigenvalue of the elastic constants, which counts a shear's constant twice, is −5.6 GPa. That rests on the vibration at 34 cm⁻¹, a small error in which would change it greatly, so the calculation can't tell whether the crystal is mechanically stable. The lowest eigenvalue belongs to the strain ε₄, with x along a and y in the plane of a and b. What the strained cells gave in r²SCAN+rVV10 follows. Those numbers are for a cell that is held in this shape, and don't count as results. Elastic constants, with the atoms free and no field: C₁₁ = 73.1, C₁₂ = 34.8, C₁₃ = 31.0, C₂₂ = 92.4, C₂₃ = 49.4, C₃₃ = 46.7, C₄₄ = −2.8, C₅₅ = 18.9 and C₆₆ = 9.8 GPa. Piezoelectric stress coefficients, with x along a and y in the plane of a and b: e₁₄ = 0.16, e₂₅ = −0.03 and e₃₆ = −0.01 C/m².", "The lowest vibration at Γ, at 34 cm⁻¹, is too near zero to tell whether the crystal would distort."]}, "run_times": {"this_property": ["Our DFT code, r²SCAN+rVV10 finite-difference Γ-point phonons with their ground state (50 atoms, 24 k-points): 51 min on 16 vCPUs (AMD EPYC).", "Our DFT code, r²SCAN DFPT permittivity and Born charges with their ground state (50 atoms, 24 k-points): 6.0 min on 16 vCPUs (Intel Xeon).", "Our DFT code, r²SCAN+rVV10 single point with Berry-phase polarisation, 7 runs (50 atoms, 48 k-points): 12 to 37 s each on 16 vCPUs (Intel Xeon), summing to 2.9 min.", "Together these used 16 vCPU-hours."]}}